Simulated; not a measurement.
{"formula": "Ta4SiC2", "space_group": "Cmcm", "property": "surface energy and work function", "of": {"face": "(0 0 1)", "terminations": ["Ta, with C at 0.53 Å beneath it as cut", "TaSi, with Ta at 1.53 Å beneath it as cut"]}, "method": {"name": "r²SCAN on a slab", "program": "dft", "known_error": "In our r²SCAN tests, work functions were 0.2 eV too low on average and up to 0.7 (37 faces of 16 crystals), and five elements' mean surface energies within 21% of measurement; compounds' are untested."}, "notes": ["The surface stress is rough: in our test on one face of a metal, it went from 0.8 to 1.9 N/m with the mesh and the thickness.", "The cut breaks 29.3 Ta–Ta (3.00 to 3.30 Å), 17.6 Ta–Si (2.60 to 2.97 Å) and 5.9 Ta–C (2.16 Å) bonds per nm², for the two new faces together.", "The slab's two sides differ, so its energy and stress are their means, and any pair of numbers is in the order of the terminations.", "The slab is bare and stoichiometric. A learned potential (PET-OMat) chose its cut and starting positions, from which r²SCAN relaxed it, with its middle held. A reconstruction may have been missed, and no other thickness was tried.", "The values leave out spin–orbit coupling."], "values": {"mean_surface_energy_J_per_m2": 2.59, "work_function_eV": [3.73, 4.02], "mean_tensile_surface_stress_averaged_over_directions_N_per_m": 3.3, "outer_atoms_move_out_from_slab_middle_A": [{"Ta": -0.09}, {"Ta": -0.2, "Si": 0.07}]}, "structure": {"cell": {"a": 3.283, "b": 10.399, "c": 11.01}, "sites": [["Ta", "4a", 0, 0, 0], ["Ta", "4c", 0, 0.4236, 0.25], ["Ta", "8f", 0, 0.2681, 0.6107], ["Si", "4c", 0, 0.1063, 0.25], ["C", "8f", 0, 0.363, 0.0622]], "relaxed_in": "r²SCAN", "starting_structure": "a calculated one from the Alexandria database", "slab": {"atoms": 14, "thickness_A": 11.0, "surface_cell": {"a": 3.28, "b": 5.45, "gamma": 72.5}}}, "ground_state": {"method": "r²SCAN", "program": "dft", "energy_above_hull_meV_per_atom": 65, "magnetic_order": "none"}, "notes_on_the_results": {"notes": ["Another cut of this face gives 2.61 J/m²."]}, "run_times": {"this_property": ["The learned potential PET-OMat, first guess at the structure, which DFT may not use (14 atoms): 7 s on 4 vCPUs (Intel Xeon).", "The learned potential PET-OMat, screening and relaxations of candidate slabs, 3 runs (at most 112 atoms): from 36 s (1 face) to 2.9 min (13 faces) on 16 vCPUs, summing to 4.0 min.", "r²SCAN relaxation in a fixed cell (70 atoms, 24 k-points, cell with vacuum, 6 steps): 79 s on 16 vCPUs (AMD EPYC).", "r²SCAN single point (70 atoms, 40 k-points, cell with vacuum): 45 s on 16 vCPUs (AMD EPYC).", "r²SCAN single point (14 atoms, 1,120 k-points): 80 s on 4 vCPUs (Intel Xeon 6975P-C).", "r²SCAN relaxation in a fixed cell, 3 runs (cell with vacuum): from 21 s (14 atoms, 121 k-points, 6 steps) to 1.8 min (98 atoms, 16 k-points, 8 steps) on 16 vCPUs (AMD EPYC), summing to 2.7 min.", "r²SCAN single point, 6 runs: from 23 s (14 atoms, 170 k-points, cell with vacuum) to 77 s (98 atoms, 30 k-points, cell with vacuum) on 16 vCPUs (AMD EPYC), summing to 3.9 min.", "Together these used 3.5 vCPU-hours.", "These runs were for 4 cuts of its faces together."]}}